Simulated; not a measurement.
{"film": "amorphous Ga–Zn oxide (Ga:Zn = 5:1)", "defect": "an oxygen vacancy", "method": "Plane-wave PAW DFT in VASP 6.6.1, with the potentials In_d, Ga_d_GW, Zn, O and H, at 450 eV, in a periodic amorphous cell of about 72 metal atoms, made self-consistent at the one k-point (¼, ¼, ¼). Each run begins with a rough one in PBEsol, which in a charged cell gives a BRMIX warning, as it starts from neutral atoms. Every run is a single point at a structure that r²SCAN relaxed in our DFT code, in a cell that a learned potential had quenched. A defect's structure is a minimum from a search about one site. It needn't be the lowest there, nor its charge the stable one. The cell has one defect for about 100 O, and a uniform background cancels any charge. Its O are matched to the perfect film's by the least movement, which also names any vacant site, and a distance from the defect is from the nearest of that site and its H. r²SCAN and LAK are meta-GGAs, and HSE06 is a screened hybrid. A quadrupole coupling, as NMR sees it, is C_Q = eQV_zz/h, where V_zz is the largest principal value in size of the electric field gradient at the nucleus, with the atoms at rest and no spin. η is that tensor's asymmetry, from 0 to 1, and near 1 the sign of C_Q means little. Q is 2.85783 for ²H, −25.58 for ¹⁷O, 772 for ¹¹⁵In, 107 for ⁷¹Ga and 122 for ⁶⁷Zn, in mb (Pyykkö, Mol. Phys. 116, 1328, 2018), the last good to 8%. The cores are frozen, so their polarisation is left out. The atoms described are any H, any hydroxyl's O, the nearest metal to any H on metal and, where electrons are trapped, the nearby metal or pair of metals whose spheres gain most s electrons in r²SCAN. Beside an H, those must also match the metals that hold the electrons in our DFT code. If that leaves no O or no metal, the most changed one is added, which is that within 4 Å whose 1s level the defect moves most, up or down. In, Ga and Zn count as bonded to O within 2.65, 2.35 and 2.5 Å, and to H within 2.45, 2.2 and 2.25, and H to O within 1.3.", "film's_making": "The film is modelled by 8 cubic, periodic and stoichiometric cells of 174 atoms, with no surface and no hydrogen of their own. A learned potential cooled each from a melt, at 10 K/ps from 1,900 to 700 K, at no pressure. r²SCAN relaxed the cells to zero pressure, though a cube keeps a shear stress of about 1 GPa, and aged them: it put a vacancy (neutral, and +2) or a proton at each O, or a hydride beside each metal atom, relaxed, undid that and relaxed again, and kept any form that was over 0.04 eV lower with no O–O or metal–metal bond. A wider search can still find lower ones. A sputtered or ALD film isn't made so, and its structure may differ.", "known_errors": "Against PySCF's r²SCAN with all electrons in 11 small molecules, the gradients at In, Ga and Zn were on average 10 to 12% too small with the usual potentials, and 2 to 4% with semicore ones, which free the next s and p shells. With either they were about 4% too small at O, and 3% too large at H. In four cells of amorphous InGaZnO₄, semicore potentials raised In's by 10%, Ga's by 9% and Zn's by 4%. No value here is corrected for that. In five defects' cells with the usual potentials, a cutoff of 600 eV or four k-points moved an element's in r²SCAN by under 1% on average. No larger cell was tried, and no second code has repeated a film.", "lab_check": "Against seven measured couplings of Zn, Ga and O in crystalline oxides and hydroxides, r²SCAN's median miss was 20%, which misses our bar of 15%, LAK's 20% and HSE06's 18%. r²SCAN's were 20 to 26% too small at three Ga, 43% at the one Zn, and up to 17% too large at three O. With semicore potentials, which we tried afterwards, its median miss was 18%. We found none at In or H, or in a film.", "series": "Quadrupole couplings: oxygen vacancies in amorphous Ga–Zn oxide (Ga:Zn = 5:1)", "cell": {"name": "cell 5, site 85", "atoms_with_no_defect": "Ga60 Zn12 O102", "side_Å": 12.83, "film's_density_g/cm³": 5.2}, "charge": "0", "metals_about_the_vacant_site_in_the_perfect_film": "Ga3Zn", "atoms_within_4_Å_of_the_defect_or_described_below,_by_their_numbers_in_this_cell,_xyz_in_Å": "the vacant site: 0.00 0.00 0.00; Ga 29: 0.08 -0.83 -1.14; Ga 1: -0.78 1.39 -0.75; O 134: 1.77 -1.24 -0.39; Zn 60: 2.22 -0.23 1.33; O 168: 0.78 -0.92 2.52; O 163: -0.73 -2.55 -0.89; Ga 24: -1.03 -1.07 2.40; O 88: 1.07 2.69 -0.18; O 93: -1.68 2.44 0.58; O 141: -0.38 -0.56 -2.95; O 105: -2.55 1.09 -1.43; O 83: -1.98 -2.27 1.36; O 114: -0.27 2.25 -2.41; O 138: -2.10 0.36 2.75; Ga 21: -2.59 -2.35 -0.57; O 164: 2.32 1.67 2.15; Ga 42: -1.86 2.09 2.37; Ga 5: 2.80 2.36 -0.74; Zn 67: 1.15 3.20 1.77; O 127: 3.77 0.84 -0.77; Ga 9: 2.76 -2.58 -1.15", "about_this_form": ["The film doesn't go back once this defect is undone, so its changes include a lasting rearrangement."], "nuclei": [{"nucleus": "¹⁷O of atom 141", "is": "the most changed O within 4 Å", "neighbours_(and_how_many_O_each_metal_has)": "Ga at 1.89 Å (3 O), Ga at 1.98 Å (5 O), Ga at 2.06 Å (5 O)", "from_the_defect_Å": 3.02, "in_the_perfect_film": "Ga at 1.80 Å (4 O), Ga at 1.87 Å (4 O), Ga at 2.17 Å (5 O)", "moved_from_there_Å": 0.31, "in_the_perfect_film_in_r²SCAN": {"C_Q_MHz": -5.48, "η": 0.96}, "C_Q_MHz": {"r²SCAN": 3.92, "LAK": 3.78, "HSE06": -4.03}, "η": {"r²SCAN": 1.0, "LAK": 0.99, "HSE06": 1.0}}, {"nucleus": "⁷¹Ga of atom 1", "is": "a metal with a share of the trapped electrons", "neighbours": "O at 1.92, 1.92, 1.93 and 2.33 Å; nearest metal Ga at 2.41 Å", "from_the_defect_Å": 1.76, "in_the_perfect_film": "O at 1.87, 1.88, 1.91, 1.99 and 2.07 Å; nearest metal Ga at 2.84 Å", "moved_from_there_Å": 0.26, "s_electrons_gained_in_r²SCAN": 0.11, "in_the_perfect_film_in_r²SCAN": {"C_Q_MHz": -11.4, "η": 0.37}, "C_Q_MHz": {"r²SCAN": -19.1, "LAK": -20.6, "HSE06": -20.1}, "η": {"r²SCAN": 0.56, "LAK": 0.53, "HSE06": 0.55}}, {"nucleus": "⁷¹Ga of atom 29", "is": "a metal with a share of the trapped electrons", "neighbours": "O at 1.89, 1.89 and 1.91 Å; nearest metal Ga at 2.41 Å", "from_the_defect_Å": 1.41, "in_the_perfect_film": "O at 1.80, 1.82, 1.89 and 1.89 Å; nearest metal Ga at 2.96 Å", "moved_from_there_Å": 0.6, "s_electrons_gained_in_r²SCAN": 0.07, "in_the_perfect_film_in_r²SCAN": {"C_Q_MHz": -30.8, "η": 0.34}, "C_Q_MHz": {"r²SCAN": 23.7, "LAK": 24.2, "HSE06": 24.5}, "η": {"r²SCAN": 0.28, "LAK": 0.33, "HSE06": 0.28}}], "other_atoms_within_4_Å": {"columns": "the atom (and its neighbours), its distance from the defect in Å, C_Q in MHz in the perfect film in r²SCAN, the same here in r²SCAN, LAK and HSE06, and η here in r²SCAN", "rows": ["O 134 (Ga2Zn) 2.19 3.08 5.55 5.16 5.72 0.35", "Zn 60 (4 O, was 6 O) 2.60 12.8 13.8 14.1 14.0 0.25", "O 168 (Ga2Zn) 2.79 4.94 5.78 5.34 5.99 0.39", "O 163 (Ga3) 2.79 5.26 6.17 5.83 6.36 0.54", "Ga 24 (4 O) 2.82 18.1 23.5 23.7 24.3 0.42", "O 88 (Ga3Zn) 2.90 2.31 2.82 2.71 2.93 0.80", "O 93 (Ga3, was Ga4) 3.02 2.84 5.79 5.55 5.91 0.23", "O 105 (Ga3) 3.12 3.82 4.86 4.63 4.97 0.35", "O 83 (Ga3) 3.30 6.61 6.97 6.66 7.11 0.44", "O 114 (Ga3) 3.31 5.23 4.89 4.60 5.07 0.75", "O 138 (Ga2Zn, was Ga3) 3.48 5.03 5.02 4.67 5.19 0.32", "Ga 21 (5 O) 3.54 17.8 20.9 21.1 21.6 0.88", "O 164 (GaZn2) 3.58 4.86 5.04 4.63 5.22 0.60", "Ga 42 (4 O, was 5 O) 3.66 -22.1 -22.5 -22.4 -23.2 0.37", "Ga 5 (4 O) 3.74 -22.4 -22.0 -22.1 -23.1 0.17", "Zn 67 (4 O) 3.84 -14.4 -11.9 -12.1 -12.3 0.64", "O 127 (Ga2Zn) 3.94 5.32 -5.12 -4.85 -5.30 0.54", "Ga 9 (4 O, was 5 O) 3.95 -8.0 10.7 10.7 11.2 0.77"]}, "run_times": ["r²SCAN ground state, with core levels and field gradients, in VASP, 2 runs (173 to 174 atoms): 378 to 496 s each on 16 vCPUs (Intel Xeon).", "LAK ground state, with core levels and field gradients, in VASP (173 atoms): 651 s on 16 vCPUs (AMD EPYC).", "HSE06 ground state, with core levels and field gradients, in VASP (173 atoms): 3,002 s on 16 vCPUs (Intel Xeon)."]}